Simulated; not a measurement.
{"formula": "Tl3Mn2PaS6", "space_group": "C2/m", "property": "orbital make-up of the electronic states", "method": {"name": "r²SCAN, with Löwdin's projections of the states", "program": "our DFT code", "known_error": "In our tests on 61 crystals, our DFT code and VASP agreed within 0.05 eV on a centre and 1 point on a share nine times in ten, but another choice of orbitals often changes a share by 10 to 60% of itself, and typically moves a centre by 0.1 eV, or by 0.3 for an early metal's d and 0.7 for a metal's p."}, "notes": ["Our DFT code projects the states on free atoms' orbitals, made orthogonal by Löwdin's method, and our own script averages over energy, so counts and shares are approximate.", "A shell's centre is the mean energy of the middle 80% of its filled states, over all its element's atoms, and its marks are the means around their 10% and 90% points. Its count includes its share of the bonds, so a formally empty shell has one too.", "Energies are from the valence-band top, and states are counted down to −12 eV, or −17 for Tl 6s, Tl 6p, Pa 6d and S 3p. A shell may have gaps between its marks, so its centre is a mean and needn't be a level. Weight in a distant band can pull a mark far out, and the centre too.", "In reality the 5f states of Pa are much changed by spin–orbit coupling and by correlation, which are left out, so their figures are only a rough guide.", "The shares of the highest filled and the lowest empty state are means over any states that are degenerate with them. Those within 0.3 eV can differ, since a flatter band nearby can outweigh that state.", "The rest of the states lies in shells that aren't named, such as most elements' outer s, or in no orbital, as between the atoms. Most metals' empty p shells aren't projected on, so their neighbours' counts and shares take in part of that weight.", "The d shell of Pa is wide enough to take in part of the neighbours' states, so its weight in the filled states can be too high.", "These states are calculated without spin–orbit coupling, which would split Tl 6p.", "The remaining notes are on the crystal's structure and ground state.", "Few compounds of Pa have been made, so a missing competing phase is likelier than usual.", "With spin–orbit coupling a gap in r²SCAN is usually too narrow, so it needn't be nearer the real one than the gap without.", "r²SCAN can choose the wrong magnetic order, or give one to a crystal that really has none."], "caution": "The crystal's structure or ground state is in some doubt; see the notes after the results.", "structure": {"cell": {"a": 6.608, "b": 11.452, "c": 7.869, "beta": 106.23}, "sites": [["Tl", "2a", 0, 0, 0], ["Tl", "4g", 0, 0.333, 0], ["Mn", "4h", 0, 0.1665, 0.5], ["Pa", "2d", 0, 0.5, 0.5], ["S", "4i", 0.227, 0, 0.6914], ["S", "8j", 0.2321, 0.3317, 0.6907]], "relaxed_in": "r²SCAN", "starting_structure": "a calculated one from the Alexandria database"}, "values": {"filled_shells": {"Tl 6s": {"electrons_per_atom": 1.8, "centre_eV": -4.6, "lower_mark_eV": -6.5, "upper_mark_eV": -1.2}, "Tl 6p": {"electrons_per_atom": 1.0, "centre_eV": null, "lower_mark_eV": null, "upper_mark_eV": -1.2}, "Mn 3d": {"electrons_per_atom": 5.3, "centre_eV": -2.66, "lower_mark_eV": -3.8, "upper_mark_eV": -0.7}, "Pa 6d": {"electrons_per_atom": 2.7, "centre_eV": null, "lower_mark_eV": null, "upper_mark_eV": -1.8}, "Pa 5f": {"electrons_per_atom": 1.7, "centre_eV": -1.59, "lower_mark_eV": -3.5, "upper_mark_eV": -0.4}, "S 3p": {"electrons_per_atom": 4.7, "centre_eV": -2.55, "lower_mark_eV": -4.5, "upper_mark_eV": -0.8}}, "shares_within_0.3_eV_of_the_valence_band_top_percent": {"S 3p": 52, "Mn 3d": 29, "Pa 5f": 5, "Tl 6s": 4, "Tl 6p": 4, "Pa 6d": 2, "the rest": 3}, "shares_within_0.3_eV_of_the_conduction_band_bottom_percent": {"Pa 5f": 78, "Tl 6p": 12, "S 3p": 3, "Mn 3d": 2, "the rest": 3}, "shares_of_the_highest_filled_state_percent": {"S 3p": 57, "Mn 3d": 27, "Tl 6s": 7, "Pa 5f": 3, "Pa 6d": 2, "Tl 6p": 1, "the rest": 2}, "shares_of_the_lowest_empty_state_percent": {"Tl 6p": 47, "Pa 5f": 30, "S 3p": 14, "Mn 3d": 1, "the rest": 8}}, "ground_state": {"method": "r²SCAN", "program": "our DFT code", "energy_above_hull_meV_per_atom": 0, "magnetic_order": "antiferromagnetic"}, "notes_on_the_results": {"notes": ["Part of Tl 6p lies far down, among the s bands, which pull its lower mark down to −12.3 eV, and can pull its centre too, which comes out at −4.94 eV, so neither is given as a value.", "Part of Pa 6d lies far down, among the s bands, which pull its lower mark down to −12.6 eV, and can pull its centre too, which comes out at −5.08 eV, so neither is given as a value.", "The remaining notes are on the crystal's structure and ground state.", "Without a U, the gap in r²SCAN of a compound with moments on an open d shell can be several times too narrow."]}, "run_times": {"this_property": ["Our DFT code, r²SCAN single point with density of states (24 atoms, 75 k-points, 400-point k-mesh for the density of states, spin-polarised): 2.6 min on 16 vCPUs (Intel Xeon)."]}}